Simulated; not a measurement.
{"formula": "SrGa2Si2O8", "space_group": "P2_1/c", "property": "point defect", "of": {"defect": "Mg on Ga's site", "site": ["Ga", "4e", 0.4305, 0.0747, 0.7282]}, "method": {"name": "r²SCAN supercell at one k-point, searched from several starting structures in PBEsol, relaxed in VASP, given its energies by single points in our DFT code, corrected for its size, and set against HSE06's band edges", "program": "VASP 6.6.1 for the supercells' structures, with our DFT code for their energies, our DFT code for the band edges and the permittivity, and pydefect 0.10.1 for the correction", "known_error": "Twenty-four acceptors' levels were 0.26 eV from measured ones on average, and mostly too deep, and localised holes were up to 0.8 eV too deep; formation energies were 0.5 eV off for Schottky and Frenkel pairs, nearly all in halides, and a like calculation of neutral oxygen vacancies was 0.8 eV off. All those tests but the oxygen vacancies' had VASP's energies for the supercells, and not our DFT code's. The cells weren't relaxed again in our DFT code, which would usually change the energies only slightly. A capture's relaxation and emission peak are more sensitive to that."}, "notes": ["Charges from +1 to −1 were calculated, in a supercell of 104 atoms whose images lie 12.2 Å apart. There, at one mean-value k-point, away from Γ, VASP relaxed eleven defect structures with PBEsol, and then, with r²SCAN, the best at each charge that the defect held. A relaxation stops, often at its first step in the second functional, once it is predicted to gain under 4 meV more in the first or 8 meV in the second, and that gain is counted. One that runs out of steps may have up to 50 meV left. The size correction (after Kumagai and Oba) uses a static permittivity of 6.5 to 7.1 by axis. Of two sites it is on the one that is lowest at a charge of −1, by 0.04 eV in PBEsol. Its other charges were started only there, and on another site its levels may differ.", "Each charge's spin was chosen at a k-point that splits degenerate levels, and in PBEsol unless another came close there, so a higher one may be the true one. Only the nearest neighbours are listed, so longer bonds may be left out. HSE06 often makes so wide a gap too narrow, by a few tenths of an eV or, in the widest, by over 2 eV, so levels may lie further from one edge or both than is given, and one just inside the true gap may be missed. The edges' error also passes into the formation energies of charged states, and of those with a shallow or localised carrier.", "The remaining notes are on the crystal's structure and ground state.", "The gap in r²SCAN is typically 20 to 30% too narrow, by our tests."], "caution": "Some of these results are doubtful; see the notes after them.", "values": {"host_band_gap_eV": 5.97, "stable_charges": [1, 0, -1], "transition_levels": [{"charges": "+1/0", "above_valence_band_eV": null, "below_conduction_band_eV": null}, {"charges": "0/-1", "above_valence_band_eV": 2.14, "below_conduction_band_eV": 3.83, "kind": "hole localised at the defect"}], "formation_energy_with_fermi_level_at_valence_band_top_eV": {"+1": null, "0": 1.73, "-1": 3.87}, "formation_energy_with_fermi_level_in_mid_gap_eV": 0.88, "growth_for_these_energies": {"favours_the_defect": "most", "chemical_potentials_from_elements_at_0_K_eV": {"Mg": -5.07, "Ga": -3.64}, "in_equilibrium_with": ["O₂ gas at 1000 K and 1 bar", "solid MgGa₂O₄ from OQMD", "solid SrMgSi₂O₆ from our own calculations"]}, "unpaired_electrons": {"+1": 2, "0": 1, "-1": 0}, "capture_of_a_carrier": {"charge_before": 0, "captures": "electron", "zero_phonon_line_eV": 3.83, "relaxation_energy_eV": 1.37, "mean_phonon_energy_meV": 74, "huang_rhys_factor": 18.4, "classical_barrier_to_nonradiative_capture_eV": 1.1, "emission_peak_if_radiative_eV": 2.46, "emission_width_at_300_K_eV": 0.8}}, "structure": {"cell": {"a": 8.406, "b": 9.512, "c": 9.01, "beta": 90.72}, "sites": [["Sr", "4e", 0.2484, 0.0865, 0.1113], ["Ga", "4e", 0.0731, 0.6902, 0.0534], ["Ga", "4e", 0.4305, 0.0747, 0.7282], ["Si", "4e", 0.0595, 0.0817, 0.7435], ["Si", "4e", 0.4463, 0.7008, 0.062], ["O", "4e", 0.0115, 0.0689, 0.3098], ["O", "4e", 0.0593, 0.6285, 0.6232], ["O", "4e", 0.0635, 0.1932, 0.6074], ["O", "4e", 0.2365, 0.0741, 0.8197], ["O", "4e", 0.2747, 0.6441, 0.0067], ["O", "4e", 0.4261, 0.1965, 0.5727], ["O", "4e", 0.4382, 0.6363, 0.6193], ["O", "4e", 0.4842, 0.0985, 0.3058]], "relaxed_in": "r²SCAN", "starting_structure": "a calculated one from the Materials Project"}, "ground_state": {"method": "r²SCAN", "program": "our DFT code", "energy_above_hull_meV_per_atom": 0, "magnetic_order": "none"}, "notes_on_the_results": {"notes": ["Aligned by the mean electrostatic potential, HSE06's valence-band top lies 0.85 eV below r²SCAN's, and its conduction-band bottom 0.36 eV above r²SCAN's, whose gap is 4.76 eV with the supercell's settings. Unless it is said below, a deep level stays put while those edges move, so its depth changes by that edge's shift.", "The formation energies and levels are from single points in our DFT code with r²SCAN, at the same k-point, on the structures that VASP relaxed: the perfect cell's and the defect's at charges of +1, 0 and −1, and also as the trapped hole distorts it. The elements' energies are our DFT code's too, as the chemical potentials are. The structures, the spins, the orbitals that decide which states count and the relaxation that follows a capture are VASP's. So are r²SCAN's own gap and band edges above, and the energy by which the perfect crystal traps a carrier, which therefore compares only roughly with the energies here.", "At the level (0/−1) the hole is localised on a single O (one with 1 Mg, 1 Si and 1 Sr neighbours). Its energy is taken from the orbital that it empties, in the distorted cell with that orbital filled, since r²SCAN would spread it out, and moves with the valence-band top from r²SCAN to HSE06.", "At a charge of −1, it has 4 O at 1.91 to 1.94 Å, where Ga had 4 O at 1.82 to 1.85 Å. At a charge of +1, with two unpaired electrons and 55% of the atoms' spin on four O, it has 4 O at 1.90 to 1.96 Å, where Ga had 4 O at 1.82 to 1.85 Å. At a charge of 0 the defect has the localised hole. 80% of its orbital is on one O, with 10% on another O nearby. The first O's bond to Si, of 1.60 Å, lengthens by 0.09 Å, its bond to Mg, of 1.91 Å, lengthens by 0.11 Å, and its bond to Sr, of 2.47 Å, lengthens by 0.26 Å.", "At a charge of 0 the defect can capture an electron from the conduction-band bottom, which frees 3.83 eV. The atoms then move, by 3.1 amu^½ Å in mass-weighted distance, and give 1.37 eV to phonons, so the emission peaks at 2.46 eV. Of that relaxation, 0.38 eV is the correction for the cell's size, mostly for the ions' polarisation beyond it. The motion and its forces are only those within the cell. By the forces that set off that motion, the phonons' mean energy is 74 meV, and so the Huang–Rhys factor is 18. That makes the band 0.75 eV wide at half its height in the cold, and 0.80 eV at 300 K. The two states' parabolas cross 1.1 eV up, which is the classical barrier to capture without light. Any error in HSE06's gap passes into these energies. Stiff modes rule the phonons' mean energy, so the Huang–Rhys factor is a lower bound. In our tests in GaN, this method's emission peaks were 0.15 to 0.9 eV too low.", "At a charge of +1 the second hole comes out 2.09 eV less deep than the first, but from plain r²SCAN, which tends to spread such carriers. So that charge may well lie lower, and its energy and levels aren't settled. By this method a hole also traps itself in the perfect crystal, by 0.92 eV, so no more than the rest of its depth binds it to the defect.", "These numbers aren't settled, and are only for information. With the Fermi level at the valence-band top, the formation energy came out at 1.68 eV at a charge of +1. Counted from the valence-band top, the runs put the level (+1/0) at 0.05 eV.", "O₂ is taken as no richer than at 1000 K and 1 bar, and all else is at 0 K. With the Fermi level less than 2.10 eV below the conduction-band bottom its energy is below zero, so it would form until it had pushed the Fermi level back.", "The remaining notes are on the crystal's structure and ground state.", "Learned potentials relaxed some other structures of this formula and put them higher, and DFT didn't calculate them, so one may still be lower."]}, "run_times": {"this_property": ["Our DFT code, r²SCAN single point (52 atoms, 16 k-points): 17 s on 16 vCPUs (Intel Xeon).", "Our DFT code, HSE06 single point (52 atoms, 8 k-points): 2.5 min on 32 vCPUs (Intel Xeon).", "Our DFT code, r²SCAN single point with band energies (52 atoms, 36 k-points, bands at 4 k-points): 33 s on 16 vCPUs (Intel Xeon).", "Our DFT code, r²SCAN DFPT Γ-point phonons, permittivity and Born charges with their ground state (52 atoms, 16 k-points, further k-points of its own for the field's response): 5.0 min on 16 vCPUs (Intel Xeon).", "pydefect, finite-size charge corrections, 18 runs: 2 to 4 s each on 4 vCPUs, summing to 48 s.", "Our DFT code, r²SCAN single point, 5 runs (104 atoms, 1 k-point): from 81 s to 3.5 min (spin-polarised) on 4 vCPUs (Intel Xeon), summing to 12 min.", "Our DFT code, r²SCAN single point with band energies (52 atoms, 36 k-points, bands at 12 k-points): 2.5 min on 4 vCPUs (Intel Xeon).", "Its runs, timed or not, include those on the perfect crystal, and any on an element, but not those behind its hull of competing phases."]}}